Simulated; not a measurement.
{"formula": "CaPdGa", "space_group": "Pbcm", "property": "electric field gradients and quadrupole couplings", "method": {"name": "r²SCAN", "program": "our DFT code", "known_error": "In our tests on 74 crystals, 83 quadrupole couplings of various elements lay typically 10% from the measured ones, and within 25% four times in five, though small ones can be far off."}, "notes": ["The gradients are for atoms at rest. Vzz is the tensor's principal value of largest size. A coupling is the size of eQVzz/h, for the isotope's tabulated quadrupole moment Q (Stone, IAEA, INDC(NDS)-0833, 2021).", "The gradient at Pd is what is left of large parts that cancel. In our repeats of gradients over 0.3 × 10²¹ V/m² that passed our other checks, our DFT code's and VASP's sizes differed by over a quarter at 3 of 36 sites of Pd and 12 of 55 of Pt."], "caution": "Some of these results are doubtful; see the notes after them.", "values": {"sites": {"Ca": {"Vzz_1e21_V_per_m2": -2.15, "asymmetry": 0.57, "isotope": "43Ca", "quadrupole_coupling_size_MHz": 2.12, "highest_NQR_line_MHz": 0.439}, "Pd": {"Vzz_1e21_V_per_m2": 9.34, "asymmetry": 0.23, "isotope": "105Pd", "quadrupole_coupling_size_MHz": 149, "highest_NQR_line_MHz": 44.2}, "Ga": {"Vzz_1e21_V_per_m2": -6.74, "asymmetry": 0.1, "Vzz_axis": "at 25° to its shortest bond (to Pd)", "isotope": "69Ga", "quadrupole_coupling_size_MHz": 27.9, "highest_NQR_line_MHz": 14.0}}}, "structure": {"cell": {"a": 5.586, "b": 7.878, "c": 5.577}, "sites": [["Ca", "4d", 0.1426, 0.0998, 0.25], ["Pd", "4d", 0.3679, 0.4734, 0.25], ["Ga", "4c", 0.6138, 0.25, 0]], "relaxed_in": "r²SCAN", "starting_structure": "a calculated one from the Alexandria database"}, "ground_state": {"method": "r²SCAN", "program": "our DFT code", "energy_above_hull_meV_per_atom": 27, "magnetic_order": "none"}, "notes_on_the_results": {"notes": ["Among the atoms of Ga, Vzz lies along 2 different directions.", "By Löwdin's projections, Ga's p orbital along the axis of Vzz holds 0.90 electrons, and the two across it 0.78 each on average. These counts move charge from anions to cations, so they compare only between sites with like neighbours, and to about 0.03 electron. In our tests an imbalance of under 0.2 electron followed the gradient poorly.", "At Ca and Pd, a coarser mesh of k-points may change the gradient by up to a quarter, or by 0.04 × 10²¹ V/m² where it is small.", "The remaining notes are on the crystal's structure and ground state.", "The crystal lies 27 meV per atom above another structure of this formula, one built by analogy with a form of CaPtGa, in space group Pnma."]}, "run_times": {"this_property": ["Our DFT code, r²SCAN single point with electric field gradients (12 atoms, 768 k-points): 24 s on 16 vCPUs (Intel Xeon).", "Our DFT code, r²SCAN single point with electric field gradients (12 atoms, 350 k-points): 51 s on 4 vCPUs (Intel Xeon).", "Our DFT code, r²SCAN single point (12 atoms, 392 k-points): 31 s on 16 vCPUs (Intel Xeon).", "Together these used 18 vCPU-minutes."]}}